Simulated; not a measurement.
{"formula": "CsCe2Br7", "space_group": "Pnma", "property": "electric field gradients and quadrupole couplings", "method": {"name": "r²SCAN+U (U = 1 eV on Ce)", "program": "dft", "known_error": "In our tests on 74 crystals, none a known magnet or with a U, 83 quadrupole couplings lay typically 10% from the measured ones, but small ones can be far off, and in four salts with nearly degenerate d orbitals Fe's Mössbauer splittings were mostly 1.6 to 3 times too large."}, "notes": ["The gradients are for atoms at rest. Vzz is the tensor's principal value of largest size. A coupling is the size of eQVzz/h, for the isotope's tabulated quadrupole moment Q (Stone, IAEA, INDC(NDS)-0833, 2021). A site's number counts its element's sites in the structure's order.", "Spin–orbit coupling is left out, which can move the gradients at and beside Ce. In our tests it moved some heavy elements' by next to nothing, and Bi's in Bi₂Se₃ by over half.", "The gradients are those of the magnetic state, whose order, uneven filling of the orbitals or slight distortion can give a site a gradient or an asymmetry that the structure's symmetry forbids. Where it makes a site's atoms differ, the largest is given. An NQR line leaves out the hyperfine field of that order, which would split it.", "The remaining notes are on the crystal's structure and ground state.", "In our tests on UO₂, CeO₂ and CeF₃, the gap in r²SCAN+U was about 1 to 3 eV too narrow (against the measured gaps in Chen and Kaltsoyannis, J. Phys. Chem. C 126, 11426, 2022; Lukens et al., Chemical Science, 2023; and Itoh et al., Journal of Luminescence, 2009).", "r²SCAN+U can choose the wrong magnetic order, or give one to a crystal that really has none."], "caution": "Some of these results are doubtful; see the notes after them.", "structure": {"cell": {"a": 14.091, "b": 7.636, "c": 13.926}, "sites": [["Cs", "4c", 0.0494, 0.25, 0.192], ["Ce", "4c", 0.2372, 0.25, 0.5381], ["Ce", "4c", 0.251, 0.25, 0.8397], ["Br", "4c", 0.3988, 0.25, 0.6849], ["Br", "8d", 0.1152, 0.0099, 0.4195], ["Br", "8d", 0.1275, 0.01, 0.9579], ["Br", "8d", 0.1742, 0.0035, 0.691]], "relaxed_in": "r²SCAN+U (U = 1 eV on Ce)", "starting_structure": "a measured one from the Crystallography Open Database"}, "values": {"sites": {"Cs": {"Vzz_1e21_V_per_m2": 3.34, "asymmetry": 0.11, "isotope": "133Cs", "quadrupole_coupling_size_MHz": 0.277, "highest_NQR_line_MHz": 0.059}, "Ce1": {"Vzz_1e21_V_per_m2": null}, "Ce2": {"Vzz_1e21_V_per_m2": null}, "Br1": {"Vzz_1e21_V_per_m2": -8.6, "asymmetry": 0.22, "Vzz_axis": "along b", "isotope": "79Br", "quadrupole_coupling_size_MHz": 64.2, "highest_NQR_line_MHz": 32.3}, "Br2": {"Vzz_1e21_V_per_m2": 7.05, "asymmetry": 0.97, "Vzz_axis": "at 38° to its shortest bond (to Ce)", "isotope": "79Br", "quadrupole_coupling_size_MHz": 52.6, "highest_NQR_line_MHz": 30.1}, "Br3": {"Vzz_1e21_V_per_m2": 6.31, "asymmetry": 0.89, "Vzz_axis": "at 33° to its shortest bond (to Ce)", "isotope": "79Br", "quadrupole_coupling_size_MHz": 47.1, "highest_NQR_line_MHz": 26.5}, "Br4": {"Vzz_1e21_V_per_m2": -7.32, "asymmetry": 0.17, "Vzz_axis": "at 89° to its shortest bond (to Ce)", "isotope": "79Br", "quadrupole_coupling_size_MHz": 54.7, "highest_NQR_line_MHz": 27.5}}}, "ground_state": {"method": "r²SCAN+U", "program": "dft", "energy_above_hull_meV_per_atom": 0, "magnetic_order": "ferromagnetic", "kind_of_order_is_decided_in_this_method": false}, "notes_on_the_results": {"notes": ["In 10²¹ V/m², Vzz comes out as +3.54 (asymmetry 0.72) at Ce1 and +2.56 (asymmetry 0.92) at Ce2. That isn't given as a value, since the f shell may be partly filled, and this calculation can't be relied on for which of its orbitals are filled.", "By Löwdin's projections, Br1's p orbital along the axis of Vzz holds 1.85 electrons, and the two across it 1.77 each on average; Br2's p orbital along the axis of Vzz holds 1.74 electrons, and the two across it 1.83 each on average; Br4's p orbital along the axis of Vzz holds 1.86 electrons, and the two across it 1.77 each on average. These counts move charge from anions to cations, so they compare only between sites with like neighbours, and to about 0.03 electron. In our tests an imbalance of under 0.2 electron followed the gradient poorly.", "Where the asymmetry is near 1, Vzz's sign and axis say little.", "The remaining notes are on the crystal's structure and ground state.", "The magnetic order is undecided, since the lowest states are too close to rank with confidence.", "The electrons with a U may settle in several states, and this is the lowest that a search found in this cell."]}, "run_times": {"this_property": ["r²SCAN+U single point with electric field gradients (40 atoms, 24 k-points, spin-polarised): 6.5 min on 16 vCPUs (AMD EPYC).", "r²SCAN+U single point (40 atoms, 24 k-points, spin-polarised): 6.0 min on 16 vCPUs (AMD EPYC).", "Together these used 3.3 vCPU-hours."]}}